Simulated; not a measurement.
{"formula": "PtS2", "space_group": "P-3m1", "property": "point defect", "of": {"defect": "Br on S's site"}, "method": {"name": "HSE06 supercell at one k-point, with the atoms held where r²SCAN+rVV10 left them after a search in PBEsol, and corrected for its size", "program": "VASP 6.6.1, with our DFT code for the band gap and the permittivities, our DFT code for the step to the valence-band top, and pydefect 0.10.1 for the correction", "known_error": "Twenty donors' levels were 0.13 eV from measured ones on average, but the eight deeper than 0.1 eV were 0.3 off and the worst 1.2. Any check of this hybrid's levels against measurement, here or in the notes, used r²SCAN's step from the supercell's highest filled level to the valence-band top. None was repeated with the hybrid's own step, which is used here. That step is calculated in our DFT code, and is taken to be the same in VASP."}, "notes": ["Charges from +1 to −1 were calculated, in a supercell of 54 atoms whose images lie 10.7 Å apart. There, at one mean-value k-point, away from Γ, VASP relaxed eleven defect structures with PBEsol, and then, with r²SCAN+rVV10, the best at each charge that the defect held. A relaxation stops, often at its first step in the second functional, once it is predicted to gain under 4 meV more in the first or 8 meV in the second, and that gain is counted. One that runs out of steps may have up to 50 meV left. The size correction (after Kumagai and Oba) uses a static permittivity of 9.8 to 19.3 by axis.", "This method has missed carriers that trap themselves on low-spin Co in its oxides, so it may miss one on Pt here, and a level near a band edge may in truth be deeper.", "Only the nearest neighbours are listed, so longer bonds may be left out."], "caution": "The crystal's structure or ground state is in some doubt; see the notes after the results.", "values": {"host_band_gap_eV": 1.22, "stable_charges": [1, 0], "transition_levels": [{"charges": "+1/0", "above_valence_band_eV": 0.73, "below_conduction_band_eV": 0.5}]}, "structure": {"cell": {"a": 3.552, "c": 5.128}, "sites": [["Pt", "1a", 0, 0, 0], ["S", "2d", "1/3", "2/3", 0.2391]], "relaxed_in": "r²SCAN+rVV10", "starting_structure": "a calculated one from the Open Quantum Materials Database"}, "ground_state": {"method": "r²SCAN+rVV10", "program": "our DFT code", "energy_above_hull_meV_per_atom": 0, "magnetic_order": "none"}, "notes_on_the_results": {"notes": ["VASP then ran HSE06 on three of the defect's structures and on the perfect cell, with the atoms held. Those are the states that were stable in r²SCAN or might become so, and the hybrid hasn't tested any other charge. The valence-band top is the perfect cell's highest level, moved by HSE06's own step from its k-point to the true top, and the gap of 1.2 eV is HSE06's by our DFT code. These values leave out spin–orbit coupling, which widens the ground state's gap by 0.05 eV. The step from the perfect cell's highest filled level to the valence-band top is 0.23 eV, by two HSE06 runs in our DFT code on r²SCAN+rVV10's structures: the perfect supercell at its one k-point, and the crystal's own cell on a k-mesh. Having only one k-point shifts that level, usually downwards through the exact exchange, and counting the step from it cancels that error.", "As the Fermi level rises through the gap, the defect's charge goes from +1 to 0. (+1/0) lies 0.73 eV above the valence-band top and 0.50 eV below the conduction-band bottom. No negative state was found to be stable in the gap (though the crossing (0/−1) lies only 0.04 eV inside the conduction band).", "At a charge of +1, it has 3 Pt at 2.57 Å, where S had 3 Pt at 2.39 Å. At a charge of 0, with one unpaired electron and 69% of the atoms' spin on one Pt and one S, it has 3 Pt at 2.56 to 2.78 Å and 1 S at 3.10 Å, where S had 3 Pt at 2.39 Å, and lies 0.3 Å off the site.", "The remaining notes are on the crystal's structure and ground state.", "The crystal's relaxation began in space group C2/m with 3 atoms in the primitive cell, and ended within 0.03 Å of the higher symmetry of space group P-3m1.", "At its size, the gap in r²SCAN+rVV10 is typically 20 to 40% too narrow, by our tests, and can be under half the real one."]}, "run_times": {"this_property": ["Our DFT code, r²SCAN single point, 2 runs (3 atoms): 4 s (240 k-points) and 8 s (864 k-points) on 4 vCPUs.", "Our DFT code, r²SCAN single point with band energies, 3 runs (3 atoms, 450 k-points): from 4 s (bands at 47 k-points) to 7 s (bands at 232 k-points) on 4 vCPUs, summing to 15 s.", "Our DFT code, HSE06 single point with band energies (3 atoms, 288 k-points, bands at 3 k-points): 12 s on 16 vCPUs (AMD EPYC).", "Our DFT code, HSE06 single point (3 atoms, 288 k-points): 9 s on 16 vCPUs (Intel Xeon).", "Our DFT code, r²SCAN single point with band energies (3 atoms, 384 k-points, bands at 4 k-points): 4 s on 4 vCPUs (Intel Xeon).", "Our DFT code, r²SCAN DFPT Γ-point phonons, permittivity and Born charges with their ground state (3 atoms, 450 k-points, 1,323-point k-mesh for the density and further k-points of its own for the field's response): 48 s on 4 vCPUs (Intel Xeon).", "pydefect, finite-size charge corrections, 13 runs: 2 s each on 4 vCPUs, summing to 26 s.", "Our DFT code, HSE06 single point of the perfect supercell for the step to the valence-band top (54 atoms, 1 k-point): 7 s on 16 vCPUs (Intel Xeon).", "Our DFT code, HSE06 single point with band edges for the step to the valence-band top (3 atoms, 320 k-points): 3 s on 16 vCPUs (Intel Xeon).", "Its runs, timed or not, include those on the perfect crystal, and the semilocal search for the defect's structures."]}}